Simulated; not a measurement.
{"formula": "SrSiTeO6", "space_group": "P312", "property": "second-order optical susceptibility", "method": {"name": "r²SCAN perturbation theory to third order, for the electrons at low frequency with the ions held", "program": "The DFT code, with our own scripts for the figures over directions", "known_error": "In our tests on 17 crystals with gaps over 1.5 eV in r²SCAN, a main entry was typically 15% from the one measured with infrared light and at worst 3 times it, in NaNO₂, and small entries were far rougher."}, "notes": ["The response has local fields but no excitons, and keeps r²SCAN's own gap, which is about 4.3 eV on its k-mesh, though a mesh can miss the band edges.", "d is half of χ⁽²⁾, in Voigt's notation with x along a and z along c. Symmetry, and Kleinman's at low frequency, gives the entries that aren't listed, and all change sign in the inverted crystal.", "A powder's d is Kurtz and Perry's root mean square over orientations, which ignores phase matching. The largest d is a size, without its sign.", "Miller's ratio is the powder's d over the cube of the mean linear susceptibility.", "A direction in square brackets is a lattice vector's.", "The values leave out spin–orbit coupling.", "The remaining notes are on the crystal's structure and ground state.", "The gap in r²SCAN is typically 20 to 30% too narrow, by our tests."], "values": {"powder_d_pm_per_V": 2.04, "largest_d_with_pump_and_harmonic_polarised_alike_pm_per_V": 2.95, "light_polarised_for_that_d": "along [1 −1 0]", "d_pm_per_V": {"d22": -2.95}, "refractive_indices_for_light_polarised": {"across c": 1.816, "along c": 1.677}, "miller_ratio_pm_per_V": 0.209}, "structure": {"cell": {"a": 4.952, "c": 5.44}, "sites": [["Sr", "1a", 0, 0, 0], ["Si", "1d", "1/3", "2/3", 0.5], ["Te", "1f", "2/3", "1/3", 0.5], ["O", "6l", 0.0187, 0.3912, 0.6915]], "relaxed_in": "r²SCAN", "starting_structure": "a calculated one, made by putting other elements into a structure from the Materials Project or the Crystallography Open Database and relaxing it with the learned potential PET-OMat"}, "ground_state": {"method": "r²SCAN", "program": "dft", "energy_above_hull_meV_per_atom": 9, "magnetic_order": "none"}, "run_times": {"this_property": ["r²SCAN DFPT Raman tensors and χ⁽²⁾ with their ground state (9 atoms, 48 k-points, 4×4×4 k-mesh for the density and further k-points of its own for the field's response): 24 s on 16 vCPUs (Intel Xeon 6975P-C)."]}}